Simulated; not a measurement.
{"formula": "Hf2TiNi4Sb4", "space_group": "I-42m", "property": "large polarons", "method": {"name": "r²SCAN, by Fröhlich's model and Feynman's solution of it, from the band masses, the Born charges and the vibrations at Γ", "program": "dft", "known_error": "In our tests on six simple semiconductors and halides, the electrons' coupling lay within 20% of the value that follows from measurements in five (listed by Devreese, arXiv:cond-mat/0004497) and was half of it in CuCl (whose measured phonon we took from memory), and holes, edges of d or f bands and compounds of Pb, Bi or Po weren't tested."}, "notes": ["Spin–orbit coupling is left out. Where an edge is made of the levels of Hf or Sb, other than s levels, it can change that carrier's mass severalfold, and the other values change with the mass.", "Masses are in electron masses, at the polar phonons' energy from each band edge, and α is the Fröhlich coupling. The model leaves out short-range forces, which can trap a carrier whatever its α.", "Here k is in the reciprocal vectors of the cell that is given."], "caution": "Some of these results are doubtful; see the notes after them.", "structure": {"cell": {"a": 5.988, "c": 11.842}, "sites": [["Hf", "4d", 0, 0.5, 0.25], ["Ti", "2a", 0, 0, 0], ["Ni", "8i", 0.2344, 0.2344, 0.1264], ["Sb", "4c", 0, 0.5, 0], ["Sb", "4e", 0, 0, 0.2637]], "relaxed_in": "r²SCAN", "starting_structure": "a calculated one from the Open Quantum Materials Database"}, "values": {"electron_frohlich_coupling": 0.228, "electron_polaron_binding_meV": 7.2, "electron_polaron_mass_m_e": 1.1, "hole_frohlich_coupling": 0.184, "hole_polaron_binding_meV": 5.8, "hole_polaron_mass_m_e": 0.65, "mean_longitudinal_polar_phonon_meV": 31}, "ground_state": {"method": "r²SCAN", "program": "dft", "energy_above_hull_meV_per_atom": 9, "magnetic_order": "none"}, "notes_on_the_results": {"notes": ["ε∞ is 18.43 and ε₀ is 22.6, and 1/ε∞ − 1/ε₀, as a mean over directions, is 0.00997. The longitudinal polar modes that screen most lie between 26 and 34 meV.", "Electrons, at a point near k = (0.03, 0.03, 1): the conductivity mass is 1.1, and α uses ⟨√m⟩² = 1.2, over 2 bands. Summed over the polar modes, α is 0.23, and with a mean phonon of 32 meV the length √(ħ/2mω) is 10.0 Å. The polaron is bound by 7.2 meV, and its mass is 1.1. With the band's anisotropy, the coupling is taken to add to the polaron's mass as α = 0.29 would in a round band. By direction and band, the masses run from about 0.48 to 3.0 or more, so one mass stands for them only roughly.", "Holes, at the zone-boundary point k = (0.5, 0.5, 0): the conductivity mass is 0.62, and α uses ⟨√m⟩² = 0.77. Summed over the polar modes, α is 0.18, and with a mean phonon of 31 meV the length √(ħ/2mω) is 12.6 Å. The polaron is bound by 5.8 meV, and its mass is 0.65. With the band's anisotropy, the coupling is taken to add to the polaron's mass as α = 0.25 would in a round band. By direction and band, the masses run from about 0.38 to 5.0 or more, so one mass stands for them only roughly.", "With so narrow a calculated gap, ε∞ and a light band's mass can be far off, and the polarons' values with them.", "The remaining notes are on the crystal's structure and ground state.", "Without spin–orbit coupling, a narrow gap in r²SCAN of a compound of Sb, Te, Hg or Tl can be too wide as well as too narrow."]}, "run_times": {"this_property": ["r²SCAN DFPT Γ-point phonons, permittivity and Born charges with their ground state (11 atoms, 147 k-points, further k-points of its own for the field's response): 1.7 min on 16 vCPUs (Intel Xeon).", "r²SCAN single point with band energies (11 atoms, 147 k-points, bands at 92 k-points): 16 s on 16 vCPUs (Intel Xeon).", "r²SCAN single point with band energies, 5 runs (11 atoms, 147 k-points): from 16 s (bands at 1 k-point) to 35 s (bands at 15 k-points) on 4 vCPUs (Intel Xeon), summing to 2.2 min.", "Together these used 41 vCPU-minutes."]}}